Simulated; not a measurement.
{"formula": "Ti3Hg", "space_group": "Pm-3m", "property": "magnetic moments under pressure", "method": {"name": "r²SCAN, from cells of slightly less and more volume with the shape and atoms relaxed, at 0 K", "program": "dft", "known_error": "In our tests of r²SCAN on three strongly magnetic metals, the net moment's fall with pressure was within 12% of the measured one in two of them, but three times too small in YFe₂, and in 29 crystals whose d ln m/d ln V was 1 or more, another meta-GGA found no magnetic order in half, and typically differed by a factor of two in the rest."}, "notes": ["The values leave out spin–orbit coupling.", "The remaining notes are on the crystal's structure and ground state.", "A real form can lie above another if it is made at high pressure or temperature. DFT can also misrank two forms, as r²SCAN puts rutile above anatase, and hcp Co above bcc.", "r²SCAN can give a metal moments that are too large, or that the real one lacks, and can choose the wrong order."], "caution": "The crystal's structure or ground state is in some doubt; see the notes after the results.", "structure": {"cell": {"a": 4.16}, "sites": [["Ti", "3c", 0, 0.5, 0.5], ["Hg", "1a", 0, 0, 0]], "relaxed_in": "r²SCAN", "starting_structure": "a calculated one from the Materials Project"}, "values": {"log_moment_slope_with_log_volume": 0.34, "hydrostatic_bulk_modulus_GPa": 115}, "ground_state": {"method": "r²SCAN", "program": "dft", "energy_above_hull_meV_per_atom": 35, "magnetic_order": "ferromagnetic"}, "notes_on_the_results": {"notes": ["With 2% less and more volume (steps of 0.02 in ln V), and the shape and atoms relaxed, in the same magnetic order, the pressure changes by +2.40 and −2.19 GPa, which is a bulk modulus of 115 GPa.", "The integral of the spin density's size, which is 1.11 μB per atom, changes by −0.66% when squeezed and by +0.68% when stretched, so d ln m/d ln V is 0.34. The net moment changes by −0.018 and +0.018 μB per formula unit.", "The remaining notes are on the crystal's structure and ground state.", "The crystal lies 35 meV per atom above another structure of this formula, a measured one (COD 1523041) in space group Pm-3n."]}, "run_times": {"this_property": ["r²SCAN relaxation in a fixed cell, 3 runs (4 atoms, 2,916 k-points, spin-polarised, 1 step): 5 to 9 s each on 16 vCPUs (AMD EPYC), summing to 22 s."]}}